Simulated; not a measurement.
{"material": "amorphous Hf₆₂Si₃₈ oxynitride with 27% N", "family": "amorphous high-κ oxides", "design": {"base": "Hf", "second": "Si", "second_percent": 38, "third": null, "third_percent": 0, "fourth": null, "fourth_percent": 0, "nitrogen": 27}, "nominal_atomic_percent": {"Hf": 22.45, "N": 17.22, "O": 46.57, "Si": 13.76}, "method": "One cell of this glass, which learned potentials quenched from the melt and DFT then relaxed. One cell's values scatter about the glass's. Springs kept the hot anions from pairing. So fast a quench leaves more disorder than a real glass has, and the composition may really crystallise or unmix. VASP then calculated the cells in r²SCAN+rVV10 at one k-point, without spin. A cell counts as relaxed if no force is over 0.15 eV/Å. A learned potential proposes how the ions follow a strain or a field, and directions in which it slides are pinned. That can leave one cell's modulus a fifth too high. The moduli are Voigt's averages, an upper bound. Neighbours are counted within 1.32 times the cation's usual distance to its three nearest anions, and their means are over the cations. The mean bond length averages each kind of bond's median. The formation energy is from the elements' crystals and molecules, whose runs had their own cutoff and k-meshes, with no correction. The electrons' responses are plain r²SCAN's. The spectrum is of independent electrons on a finer mesh, with the empty bands raised by HSE06's shift. Tauc's line is fitted where α is 30,000 to 200,000 per cm, and no gap is given where it ends well below the cells' lowest transitions. The index is at 633 nm, from ε∞ in a finite field, with that spectrum's dispersion.", "check_against_measurements": {"summary": "Against measurements on dense films and bulk glasses of oxides and oxynitrides, this method's mean error, and its root-mean-square error in a change, were: density 1% low and 5% (45 cases); Young's modulus 18% low and 21% (29 cases); index 1% high and 3% (34 cases); dielectric constant κ 3% low and 37% (76 cases); Tauc gap 13% low and 23% (31 cases, and 1 with no value). Over amorphous materials of all sorts, they were 1% high and 2% for 50 bond lengths, and 1% high and 13% for 53 coordination numbers. No formation energy or thermal conductivity was compared.", "properties": {"density": {"bar": "met", "least_change_taken_as_resolved": "12%"}, "Young's modulus": {"bar": "missed, with an error in a change of 21% (23% among films), against a bar of 11% and 64% for predicting no change", "least_change_taken_as_resolved": "26%"}, "refractive index": {"bar": "missed, with an error in a change of 4.1% among films, against a bar of 3.5% and 19% for predicting no change", "least_change_taken_as_resolved": "7%"}, "dielectric constant κ": {"bar": "missed, with an error in a change of 37% (45% among films), against a bar of 15% and 90% for predicting no change", "least_change_taken_as_resolved": "57%"}, "Tauc gap": {"bar": "missed, with an error in a change of 23%, against a bar of 9% and 39% for predicting no change", "least_change_taken_as_resolved": "26%"}, "mean bond length": {"bar": "missed, with an error in a change of 2.7% among films, against a bar of 2% and 22% for predicting no change", "least_change_taken_as_resolved": "4%"}, "mean coordination number": {"bar": "missed, with an error in a change of 13% (15% among films), against a bar of 10% and 69% for predicting no change", "least_change_taken_as_resolved": "17%"}}}, "atoms_in_the_cell": {"Hf": 23, "N": 18, "O": 47, "Si": 14}, "density_g_per_cm3": 7.054, "youngs_modulus_gpa": 131.463, "mean_coordination": 5.297, "mean_bond_length_angstrom": 1.994, "formation_energy_ev_per_atom": -2.82, "bulk_modulus_gpa": 96.543, "shear_modulus_gpa": 51.633, "failures": [], "structure_from_the_learned_potential": {"cubic_cell_side_angstrom": 10.946, "positions_angstrom": {"Hf": [[8.328, 10.726, 8.369], [2.695, 7.56, 3.939], [2.528, 0.578, 0.643], [7.375, 5.023, 2.784], [5.599, 4.082, 5.62], [10.15, 6.816, 4.253], [6.039, 7.722, 4.767], [5.847, 0.852, 6.748], [0.424, 9.983, 8.915], [2.188, 3.965, 7.377], [7.862, 6.327, 7.356], [2.849, 3.629, 2.634], [0.162, 6.351, 7.356], [0.65, 9.02, 5.867], [9.252, 4.026, 5.741], [5.275, 1.843, 3.196], [10.746, 2.378, 9.992], [10.574, 1.314, 3.008], [5.687, 10.824, 10.616], [7.879, 2.478, 0.651], [10.502, 4.286, 1.974], [2.188, 4.967, 10.247], [3.11, 8.227, 0.111]], "N": [[3.893, 3.92, 0.632], [4.263, 3.397, 4.062], [1.237, 0.242, 2.43], [9.385, 6.102, 5.953], [9.614, 6.569, 8.63], [2.092, 9.383, 4.495], [8.602, 0.443, 3.21], [1.047, 7.044, 5.211], [5.993, 6.066, 6.428], [4.293, 1.336, 10.407], [7.92, 4.167, 7.416], [6.203, 10.198, 8.544], [9.864, 8.842, 4.734], [6.037, 10.816, 2.015], [7.225, 7.636, 8.925], [6.447, 1.566, 4.822], [2.261, 8.055, 1.954], [7.908, 10.868, 6.11]], "O": [[6.245, 3.269, 9.874], [3.608, 3.838, 9.093], [8.748, 3.068, 9.788], [5.067, 8.794, 10.352], [7.511, 0.723, 10.67], [6.629, 2.942, 2.131], [6.063, 6.11, 3.796], [2.434, 2.073, 7.216], [7.39, 4.097, 4.655], [3.622, 5.212, 6.562], [0.437, 6.063, 2.427], [10.068, 0.792, 8.834], [8.11, 9.268, 1.48], [8.552, 6.877, 2.736], [1.96, 9.588, 10.181], [5.297, 2.735, 7.022], [8.721, 7.088, 0.163], [1.26, 6.812, 10.891], [0.789, 3.069, 3.086], [1.835, 5.775, 8.424], [1.066, 0.93, 10.354], [4.673, 8.461, 3.196], [1.895, 1.011, 4.939], [0.924, 3.94, 0.53], [1.388, 10.649, 7.17], [9.921, 2.126, 1.203], [7.397, 1.606, 8.082], [0.821, 8.267, 7.803], [9.598, 4.692, 3.74], [9.485, 9.223, 9.655], [3.927, 0.028, 3.556], [10.508, 8.286, 1.606], [9.674, 9.587, 7.19], [3.831, 9.992, 1.121], [6.045, 5.563, 1.318], [0.988, 3.535, 9.044], [3.357, 1.832, 1.997], [4.561, 7.669, 8.094], [8.652, 4.36, 1.234], [9.441, 2.043, 4.931], [4.006, 0.127, 6.434], [3.463, 5.631, 2.478], [7.562, 8.166, 6.167], [3.839, 6.34, 10.85], [7.094, 9.247, 3.913], [0.338, 4.298, 6.54], [4.095, 7.582, 5.534]], "Si": [[8.089, 1.035, 4.775], [7.518, 10.196, 2.671], [0.859, 7.326, 1.446], [2.497, 0.693, 6.464], [4.476, 5.443, 1.153], [7.493, 3.133, 8.66], [5.799, 8.519, 8.864], [4.536, 3.02, 10.197], [8.675, 9.334, 5.834], [2.24, 10.862, 3.766], [8.928, 7.894, 1.514], [8.8, 7.667, 9.589], [4.472, 6.603, 6.834], [4.698, 9.924, 2.544]]}}, "structure_relaxed_by_dft": {"cubic_cell_side_angstrom": 10.901, "positions_angstrom": {"Hf": [[8.297, 10.66, 8.334], [2.692, 7.524, 3.906], [2.511, 0.566, 0.639], [7.333, 4.986, 2.761], [5.611, 4.034, 5.64], [10.118, 6.779, 4.215], [6.012, 7.678, 4.741], [5.792, 0.843, 6.77], [0.416, 9.954, 8.875], [2.198, 3.916, 7.32], [7.845, 6.291, 7.321], [2.836, 3.621, 2.655], [0.188, 6.309, 7.319], [0.641, 8.974, 5.849], [9.238, 3.994, 5.694], [5.248, 1.833, 3.205], [10.699, 2.399, 9.954], [10.531, 1.304, 3.012], [5.66, 10.778, 10.588], [7.828, 2.485, 0.626], [10.455, 4.263, 1.949], [2.163, 4.962, 10.181], [3.109, 8.212, 0.08]], "N": [[3.865, 3.907, 0.644], [4.245, 3.387, 4.082], [1.234, 0.238, 2.397], [9.367, 6.063, 5.93], [9.586, 6.508, 8.603], [2.091, 9.351, 4.49], [8.549, 0.47, 3.211], [1.056, 7.011, 5.188], [5.975, 6.04, 6.398], [4.278, 1.333, 10.38], [7.844, 4.129, 7.338], [6.141, 10.166, 8.496], [9.826, 8.802, 4.685], [6.015, 10.792, 2.016], [7.217, 7.637, 8.883], [6.414, 1.618, 4.861], [2.263, 8.048, 1.929], [7.876, 10.819, 6.097]], "O": [[6.222, 3.266, 9.849], [3.582, 3.819, 9.057], [8.714, 3.071, 9.722], [5.069, 8.745, 10.324], [7.48, 0.711, 10.631], [6.588, 2.926, 2.124], [6.024, 6.075, 3.765], [2.419, 2.013, 7.261], [7.382, 4.086, 4.62], [3.62, 5.161, 6.502], [0.448, 6.041, 2.402], [10.003, 0.788, 8.802], [8.058, 9.231, 1.47], [8.501, 6.848, 2.737], [1.966, 9.588, 10.128], [5.22, 2.713, 7.06], [8.694, 7.039, 0.169], [1.244, 6.798, 10.822], [0.79, 3.052, 3.069], [1.88, 5.751, 8.348], [1.074, 0.962, 10.287], [4.656, 8.422, 3.189], [1.874, 1.027, 4.917], [0.887, 3.916, 0.479], [1.346, 10.595, 7.126], [9.863, 2.119, 1.207], [7.356, 1.585, 8.063], [0.82, 8.221, 7.794], [9.578, 4.665, 3.717], [9.462, 9.177, 9.622], [3.917, 0.033, 3.555], [10.459, 8.264, 1.625], [9.646, 9.522, 7.148], [3.837, 9.953, 1.108], [6.026, 5.553, 1.288], [0.955, 3.563, 8.964], [3.346, 1.832, 2.012], [4.535, 7.617, 8.079], [8.605, 4.346, 1.211], [9.433, 2.011, 4.941], [3.976, 0.097, 6.402], [3.451, 5.627, 2.481], [7.543, 8.108, 6.128], [3.815, 6.319, 10.79], [7.068, 9.233, 3.924], [0.365, 4.247, 6.46], [4.071, 7.553, 5.518]], "Si": [[8.044, 1.043, 4.781], [7.487, 10.169, 2.667], [0.864, 7.316, 1.428], [2.47, 0.674, 6.442], [4.454, 5.43, 1.141], [7.45, 3.119, 8.61], [5.776, 8.485, 8.824], [4.508, 3.016, 10.168], [8.635, 9.295, 5.781], [2.228, 10.819, 3.747], [8.882, 7.861, 1.514], [8.783, 7.621, 9.554], [4.446, 6.561, 6.804], [4.686, 9.885, 2.54]]}}, "run_times": ["melt and quench on the learned potential PET-MAD-S 1.6 (with VASP's single points, to correct its pressure), 6 runs (97 to 105 atoms): 3,167 to 5,282 s each on 4 vCPUs (AMD EPYC, Intel Xeon).", "r²SCAN+rVV10 relaxation in VASP, 6 runs (97 to 105 atoms): 215 to 922 s each on 16 vCPUs (AMD EPYC).", "r²SCAN response to a field in VASP, 4 runs (97 to 105 atoms): 958 to 2,479 s each on 16 vCPUs (AMD EPYC, Intel Xeon).", "r²SCAN+rVV10 force constants in VASP, 4 runs (97 to 105 atoms): 517 to 1,013 s each on 16 vCPUs (AMD EPYC, Intel Xeon).", "r²SCAN+rVV10 elastic constants in VASP, with no result: 1,484 s on 16 vCPUs (AMD EPYC).", "HSE06 levels in VASP, 4 runs (97 to 105 atoms): 152 to 248 s each on 16 vCPUs (AMD EPYC, Intel Xeon).", "r²SCAN optical spectrum in VASP, 4 runs (97 to 105 atoms): 465 to 785 s each on 16 vCPUs (AMD EPYC).", "r²SCAN+rVV10 elastic constants in VASP, 5 runs (97 to 105 atoms): 934 to 1,368 s each on 16 vCPUs (AMD EPYC, Intel Xeon)."]}